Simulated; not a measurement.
{"formula": "RaHgF5", "space_group": "Immm", "property": "relaxed structure and formation energy", "method": {"name": "r²SCAN", "program": "dft", "known_error": "On oxides and halides in our tests, it missed measured formation enthalpies by 0.07 eV per atom and volumes by 1% on average."}, "notes": ["A learned potential took the relaxation's first steps, and DFT finished it. No distortion of lower symmetry was looked for, except any that an order of spins or orbitals brings, so the crystal may be unstable against one.", "The values with spin–orbit coupling rest on a further run, with no atom moved and the spins started along c. All the others leave it out.", "The hull is built from a list of measured and predicted phases of these elements, in the same method. Most of those were relaxed by a learned potential and then loosely by DFT, which in a few left the potential's cell as it was.", "The states at the Fermi level are averaged over about 0.1 eV.", "A label such as F1 counts that element's sites, in the structure's order.", "The formation energy is relative to bcc Ra, solid Hg and F₂ molecules.", "Our list of phases has no other structure of this formula, so none was compared.", "Nearly all the compounds of Ra from which the hull is built are copies of like elements' compounds, so a missing competing phase is likelier than usual.", "Radium has no stable isotope, so this crystal is radioactive.", "Without a U, r²SCAN can turn an insulating oxide or halide with moments into a metal.", "r²SCAN can give a metal moments that are too large, or that the real one lacks, and can choose the wrong order."], "structure": {"cell": {"a": 4.642, "b": 7.082, "c": 9.373}, "sites": [["Ra", "2a", 0, 0, 0], ["Hg", "2c", 0.5, 0.5, 0], ["F", "2d", 0.5, 0, 0.5], ["F", "4h", 0, 0.3056, 0.5], ["F", "4i", 0, 0, 0.281]], "relaxed_in": "r²SCAN", "before_relaxation": {"source": "a guess, made by putting other elements into another crystal's structure, with its cell estimated from like compounds, by learned potentials and a fit to DFT's volumes", "space_group": "Immm", "cell": {"a": 4.454, "b": 7.469, "c": 9.36}, "sites": [["Ra", "2a", 0, 0, 0], ["Hg", "2c", 0.5, 0.5, 0], ["F", "2d", 0.5, 0, 0.5], ["F", "4h", 0, 0.313, 0.5], ["F", "4i", 0, 0, 0.2709]]}}, "values": {"formation_energy_eV_per_atom": -2.421, "energy_above_hull_meV_per_atom": 70, "cohesive_energy_eV_per_atom": 3.32, "band_gap_eV": 0.0, "states_at_fermi_level_per_eV_per_atom": 0.24, "unenhanced_sommerfeld_coefficient_mJ_per_K2_per_mol_of_atoms": 0.57, "density_g_per_cm3": 5.62, "volume_Å3_per_atom": 22.01, "magnetic_order": "antiferromagnetic", "kind_of_order_is_decided_in_this_method": true, "net_moment_μB_per_formula_unit": 0.0, "formation_energy_with_spin_orbit_eV_per_atom": -2.427, "band_gap_with_spin_orbit_eV": 0.0, "states_at_fermi_level_with_spin_orbit_per_eV_per_atom": 0.25, "dimensions_of_bonding": 3, "is_polar": false, "nearest_neighbours_Å": {"Hg–F": 2.05, "Ra–F": 2.63}, "neighbours": {"Ra": "8 F (2 at 2.63, 4 at 2.70 and 2 at 3.54 Å) [distorted RaF₈ hexagonal bipyramid]", "Hg": "6 F (2 at 2.05, 2 at 2.16 and 2 at 2.32 Å) [HgF₆ octahedron, uneven bonds]", "F1": "2 Hg at 2.32 Å (180° apart) and 2 Ra at 3.54 Å", "F2": "1 Hg at 2.16 Å and 2 Ra at 2.70 Å", "F3": "1 Hg at 2.05 Å and 1 Ra at 2.63 Å"}, "lowest_mixture_of_other_formulas": [{"formula": "RaHgF6", "space_group": "R-3m", "share_of_atoms": 0.571, "formation_energy_eV_per_atom": -2.227, "structure_is_by_analogy": true}, {"formula": "RaF2", "space_group": "Fm-3m", "share_of_atoms": 0.214, "formation_energy_eV_per_atom": -4.072}, {"formula": "HgF2", "space_group": "Fm-3m", "share_of_atoms": 0.214, "formation_energy_eV_per_atom": -1.614, "structure_is_by_analogy": true}], "energy_above_that_mixture_meV_per_atom": 70}, "notes_on_the_results": {"notes": ["Through its 8 F, Ra shares edges with 2 Ra and 4 Hg, and corners with 2 Ra and 2 Hg. Through its 6 F, Hg shares edges with 4 Ra, and corners with 2 Ra and 2 Hg (Hg–F–Hg 180°).", "The relaxed crystal is itself among the listed phases, one built by analogy with a form of BaHgF₅.", "It has no gap, as the valence and conduction bands overlap, by at least 0.24 eV.", "With spin–orbit coupling it has no gap, as the valence and conduction bands overlap by at least 0.22 eV. Without it there is none, as they overlap by at least 0.24 eV. The two overlaps come from different k-points, so a change in them needn't all be the coupling's."]}, "run_times": {"relaxation_and_ground_state": ["The learned potential PET-MAD, first guess at the structure, which DFT may not use (7 atoms): 12 s on 4 vCPUs (Intel Xeon).", "r²SCAN single point, 8 runs: from 10 s (7 atoms, 135 k-points, light settings) to 60 s (14 atoms, 72 k-points, spin-polarised, light settings) on 4 vCPUs (Intel Xeon), summing to 3.3 min.", "r²SCAN single point, 9 runs (spin-polarised): from 15 s (14 atoms, 72 k-points, light settings) to 2.1 min (28 atoms, 192 k-points) on 16 vCPUs (Intel Xeon), summing to 7.5 min.", "r²SCAN relaxation, 2 runs (spin-polarised): 84 s (7 atoms, 288 k-points, 9 steps) and 96 s (14 atoms, 128 k-points, 5 steps) on 16 vCPUs (Intel Xeon).", "r²SCAN single point with band energies, 3 runs (28 atoms, 192 k-points, spin-polarised): from 2.9 min (bands at 102 k-points) to 4.1 min (bands at 13 k-points) on 16 vCPUs, summing to 10 min.", "r²SCAN single point with density of states (28 atoms, 30 k-points, 240-point k-mesh for the density of states, spin-polarised): 2.6 min on 16 vCPUs (Intel Xeon).", "r²SCAN+SOC single point with density of states (28 atoms, 30 k-points, 240-point k-mesh for the density of states): 16 min on 16 vCPUs (AMD EPYC).", "r²SCAN+SOC single point with band energies (28 atoms, 30 k-points, bands at 14 k-points): 15 min on 16 vCPUs (Intel Xeon).", "Together these used 15 vCPU-hours."]}}